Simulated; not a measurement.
{"formula": "CrWO4", "space_group": "Pc", "property": "Bader charges", "method": {"name": "r²SCAN+U (U = 1 eV on Cr and 3 eV on W), with Bader's analysis of the density", "program": "our DFT code", "known_error": "In our tests on over 100 crystals, our DFT code's and VASP's mean charges of an element differed by 0.01 e in the median, and by about 0.3 e at most, in perchlorates, where our DFT code's match a calculation with all the electrons."}, "notes": ["A Bader charge is not an oxidation state: in a salt it's usually smaller, and in an alloy it also counts how the atoms share the space.", "Our own script averages the atoms' charges, and gives any maximum of the density on a bond between two like atoms of a non-metal or metalloid to those atoms.", "The values leave out spin–orbit coupling.", "The remaining notes are on the crystal's structure and ground state.", "The gap in r²SCAN+U may be too narrow, but a U on Mo or W can also open a gap in a crystal that is really a metal.", "The magnetic orders were compared without spin–orbit coupling, which is strong on W, and can change which is lowest.", "r²SCAN+U can choose the wrong magnetic order, or give one to a crystal that really has none.", "With a U, an order of the d orbitals can distort a crystal far more than it really does."], "caution": "The crystal's structure or ground state is in some doubt; see the notes after the results.", "structure": {"cell": {"a": 4.561, "b": 5.525, "c": 5.056, "beta": 90.84}, "sites": [["Cr", "2a", 0, 0.1465, 0], ["W", "2a", 0.4986, 0.3367, 0.5098], ["O", "2a", 0.2241, 0.1181, 0.3355], ["O", "2a", 0.2654, 0.3849, 0.8318], ["O", "2a", 0.7191, 0.38, 0.1716], ["O", "2a", 0.767, 0.1234, 0.6585]], "relaxed_in": "r²SCAN+U (U = 1 eV on Cr and 3 eV on W)", "starting_structure": "a calculated one from the Open Quantum Materials Database"}, "values": {"mean_charges_e": {"Cr": 1.91, "W": 2.91, "O": -1.2}, "mean_basin_volumes_Å3": {"Cr": 7.8, "W": 9.6, "O": 11.6}}, "ground_state": {"method": "r²SCAN+U", "program": "our DFT code", "energy_above_hull_meV_per_atom": 47, "magnetic_order": "ferromagnetic", "kind_of_order_is_decided_in_this_method": false}, "notes_on_the_results": {"notes": ["The remaining notes are on the crystal's structure and ground state.", "The crystal's structure is within 0.1 Å of space group P2/c.", "The crystal's relaxation began in space group P2/c with 12 atoms in the primitive cell, and didn't keep that symmetry.", "The crystal lies 47 meV per atom above another structure of this formula, one from the Materials Project in space group Cmmm.", "The magnetic order is undecided, since the lowest states are too close to rank with confidence.", "The gap depends on the order: in r²SCAN+U and on the same k-points, another state, with opposed spins and no net moment, has a gap that is 0.67 eV wider.", "A U works against bonds between atoms of Mo or W, and favours moments in their place. In this crystal, atoms of Mo or W have moments, and their polyhedra share edges or faces. Not all such neighbours really bond. But if these do, their moments, their couplings and the gap may be false, and a form with shorter bonds may be more stable. An oxide may also seem much more stable than it is: of 36 with such moments, the U lowered the energy above the hull in 28, and by over 100 meV per atom in 11."]}, "run_times": {"this_property": ["Our DFT code, r²SCAN+U single point with Bader charges (12 atoms, 336 k-points, spin-polarised): 33 s on 16 vCPUs (AMD EPYC)."]}}